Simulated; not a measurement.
{"formula": "CsRbNiH6", "space_group": "P3m1", "property": "Bader charges", "method": {"name": "r²SCAN+rVV10, with Bader's analysis of the density", "program": "our DFT code", "known_error": "In our tests on over 100 crystals, our DFT code's and VASP's mean charges of an element differed by 0.01 e in the median, and by about 0.3 e at most, in perchlorates, where our DFT code's match a calculation with all the electrons."}, "notes": ["A Bader charge is not an oxidation state: in a salt it's usually smaller, and in an alloy it also counts how the atoms share the space.", "Our own script averages the atoms' charges, and gives any maximum of the density on a bond between two like atoms of a non-metal or metalloid to those atoms.", "The remaining notes are on the crystal's structure and ground state.", "The gap in r²SCAN+rVV10 is typically 20 to 30% too narrow, by our tests."], "caution": "The crystal's structure or ground state is in some doubt; see the notes after the results.", "values": {"mean_charges_e": {"Cs": 0.8, "Rb": 0.82, "Ni": 0.42, "H": -0.34}, "mean_basin_volumes_Å3": {"Cs": 36.9, "Rb": 28.2, "Ni": 11.9, "H": 10.4}}, "structure": {"cell": {"a": 5.662, "c": 5.024}, "sites": [["Cs", "1a", 0, 0, 0], ["Rb", "1b", "1/3", "2/3", 0.4124], ["Ni", "1c", "2/3", "1/3", 0.6607], ["H", "3d", 0.542, 0.458, 0.8335], ["H", "3d", 0.7924, 0.2076, 0.4899]], "relaxed_in": "r²SCAN+rVV10", "starting_structure": "a calculated one from the Alexandria database"}, "ground_state": {"method": "r²SCAN+rVV10", "program": "our DFT code", "energy_above_hull_meV_per_atom": 39, "magnetic_order": "none"}, "notes_on_the_results": {"notes": ["The remaining notes are on the crystal's structure and ground state.", "The crystal's strongest bonds, judged by their lengths, formed layers before its relaxation, and now form a three-dimensional network."]}, "run_times": {"this_property": ["Our DFT code, r²SCAN+rVV10 single point with Bader charges (9 atoms, 384 k-points): 23 s on 4 vCPUs (Intel Xeon)."]}}